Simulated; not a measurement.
{"formula": "AuNpI6", "space_group": "C2/m", "property": "Mössbauer parameters", "of": {"nucleus": "197Au"}, "method": {"name": "r²SCAN+rVV10", "program": "dft", "known_error": "Those of linear gold(I) were 11 to 38% too small, and those of square-planar gold(III) up to 1.9 mm/s off, most of all where the measured one is near zero. These runs use the DFT code's usual PAW data, as the ground state did."}, "notes": ["The hyperfine field rests on the calculated magnetic order, leaves out its orbital and dipolar parts, which can be as large, and isn't given as a value. It has hardly been tested at this nucleus, and may be several times off.", "Spin–orbit coupling is left out, which can move the gradients at and beside Au, Np and I. In our tests it moved some heavy elements' by next to nothing, and Bi's in Bi₂Se₃ by over half.", "The gradients are those of the magnetic state, whose order, uneven filling of the orbitals or slight distortion can give a site a gradient or an asymmetry that the structure's symmetry forbids.", "The line was fitted to shifts from −1.47 to +2.45 mm/s, so one outside that range may be further off.", "The remaining notes are on the crystal's structure and ground state.", "A partly filled 5f shell has several states in r²SCAN, and a calculation can end in one that is up to 0.1 eV per atom above the lowest, with another gap and another ranking of the magnetic orders.", "The ground state's moments on neptunium are the spins alone, without the orbital moments that spin–orbit coupling brings. The real moments on neptunium, and their order, may be quite different, or they may vanish.", "r²SCAN puts the filled 5f levels of neptunium too high and the empty ones too low, which can close a gap, and then makes its magnetic order unreliable.", "Without a U, r²SCAN+rVV10 can turn an insulating oxide or halide with moments into a metal.", "r²SCAN+rVV10 can give a metal moments that are too large, or that the real one lacks, and can choose the wrong order."], "caution": "The crystal's structure or ground state is in some doubt; see the notes after the results.", "values": {"sites": {"Au": {"isomer_shift_mm_per_s": null, "quadrupole_splitting_mm_per_s": 0.72, "Vzz_1e21_V_per_m2": 6.45, "asymmetry": 0.56, "Vzz_axis": "at 89° to its shortest bond (to I)", "contact_hyperfine_field_T": null}}}, "structure": {"cell": {"a": 7.506, "b": 12.301, "c": 7.587, "beta": 114.72}, "sites": [["Au", "2a", 0, 0, 0], ["Np", "2d", 0, 0.5, 0.5], ["I", "4i", 0.2727, 0, 0.7318], ["I", "8j", 0.225, 0.1688, 0.2342]], "relaxed_in": "r²SCAN+rVV10", "starting_structure": "a calculated one from the Alexandria database"}, "ground_state": {"method": "r²SCAN+rVV10", "program": "dft", "energy_above_hull_meV_per_atom": null, "magnetic_order": "ferrimagnetic", "kind_of_order_is_decided_in_this_method": false}, "notes_on_the_results": {"notes": ["The parameters are for atoms at rest. Velocities are for the γ ray of 77.3 keV. The splitting has the sign of eQVzz, for the ground level's tabulated quadrupole moment Q of +547 mb (Stone, IAEA, INDC(NDS)-0833, 2021).", "At Au the isomer shift comes out as −2.02 mm/s.", "At Au the calculation gives a contact hyperfine field of +96.8 T, counted as positive along the crystal's net spin moment.", "By Löwdin's projections in the DFT code, Au's d orbitals hold 9.66 electrons, and dxy + dx²−y² − (dxz + dyz)/2 − dz² is −0.24, with z along the axis of Vzz. These counts move charge from anions to cations, so they compare only between sites with like neighbours, and to about 0.03 electron. A positive imbalance makes Vzz more positive, but uneven p orbitals, which aren't counted, often outweigh it.", "The isomer shift is against a source in Pt, from the density at the nucleus by a straight line that is fitted to the measured shifts of 12 sites. It misses those by nearly a fifth of their range, so the shift isn't given as a value.", "The remaining notes are on the crystal's structure and ground state.", "The magnetic order is undecided, since the lowest states are too close to rank with confidence.", "We don't give the energy above the hull, which is in doubt."]}, "run_times": {"this_property": ["r²SCAN+rVV10 single point with electric field gradients (8 atoms, 1,440 k-points, spin-polarised): 6.1 min on 16 vCPUs (Intel Xeon).", "r²SCAN+rVV10 single point with electric field gradients on a coarser k-mesh as a check, 3 runs (8 atoms, 576 k-points, spin-polarised): 2.4 to 3.5 min each on 16 vCPUs (Intel Xeon), summing to 9.0 min.", "r²SCAN+rVV10 single point (8 atoms, 288 k-points, spin-polarised): 2.9 min on 16 vCPUs (Intel Xeon).", "Together these used 4.8 vCPU-hours."]}}